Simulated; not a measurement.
{"formula": "Ce3Ir2Cu2Si4", "space_group": "Immm", "property": "relaxed structure and formation energy", "method": {"name": "r²SCAN", "program": "dft", "known_error": "On alloys and other crystals with few anions or none in our tests, it missed measured formation enthalpies by 0.05 eV per atom and volumes by 1.5% on average. Its competing phases and elements may have used any of our builds. Put on one zero, their energies agreed within 0.13 meV per atom in nine of ten, but about one magnetic run in fifty ended in another state."}, "notes": ["A learned potential took the relaxation's first steps, and DFT finished it. No distortion of lower symmetry was looked for, except any that an order of spins or orbitals brings, so the crystal may be unstable against one.", "The values with spin–orbit coupling rest on a further run, with no atom moved and the spins started along c. All the others leave it out.", "The hull is built from a list of measured and predicted phases of these elements, in the same method. Most of those were relaxed by a learned potential and then loosely by DFT, which in a few left the potential's cell as it was.", "In our tests the cohesive energies of 22 transition metals missed by 0.4 eV per atom on average, and a compound carries its elements' errors in proportion.", "The states at the Fermi level are averaged over about 0.1 eV.", "A label such as Ce1 counts that element's sites, in the structure's order.", "The formation energy is relative to fcc Ce, fcc Ir, fcc Cu and diamond Si.", "Our list of phases has no other structure of this formula, so none was compared.", "r²SCAN leaves the 4f electron of trivalent Ce at the Fermi level, which can make an insulator a metal. A partly filled 4f shell has several states in r²SCAN, and a calculation can end in one that is up to 0.1 eV per atom above the lowest.", "r²SCAN can give a metal moments that are too large, or that the real one lacks, and can choose the wrong order.", "The moment on Ce is the spin alone, without the orbital moment, which opposes the spin and is usually larger."], "values": {"formation_energy_eV_per_atom": -0.874, "energy_above_hull_meV_per_atom": 0, "cohesive_energy_eV_per_atom": 5.66, "band_gap_eV": 0.0, "states_at_fermi_level_per_eV_per_atom": 0.74, "unenhanced_sommerfeld_coefficient_mJ_per_K2_per_mol_of_atoms": 1.75, "density_g_per_cm3": 8.48, "volume_Å3_per_atom": 18.6, "magnetic_order": "antiferromagnetic", "kind_of_order_is_decided_in_this_method": true, "net_moment_μB_per_formula_unit": 0.0, "formation_energy_with_spin_orbit_eV_per_atom": -0.869, "band_gap_with_spin_orbit_eV": 0.0, "states_at_fermi_level_with_spin_orbit_per_eV_per_atom": 0.75, "dimensions_of_bonding": 3, "is_polar": false, "nearest_neighbours_Å": {"Cu–Si": 2.35, "Ir–Si": 2.42, "Ce–Cu": 3.13, "Ce–Si": 3.13}, "neighbours": {"Ce1": "4 Cu at 3.13 Å and 8 Si at 3.15 Å", "Ce2": "6 Si (2 at 3.13 and 4 at 3.15 Å), 4 Cu at 3.14 Å and 4 Ir (2 at 3.21 and 2 at 3.25 Å)", "Ir": "4 Si (2 at 2.42 and 2 at 2.43 Å), 4 Ir at 2.91 Å and 4 Ce (2 at 3.21 and 2 at 3.25 Å)", "Cu": "3 Si (2 at 2.35 and 1 at 2.40 Å) and 6 Ce (2 at 3.13 and 4 at 3.14 Å)", "Si1": "2 Cu at 2.35 Å, 1 Si at 2.40 Å and 6 Ce (2 at 3.13 and 4 at 3.15 Å)", "Si2": "1 Cu at 2.40 Å, 4 Ir (2 at 2.42 and 2 at 2.43 Å) and 4 Ce at 3.15 Å"}, "lowest_mixture_of_other_formulas": [{"formula": "Ce2Ir2CuSi3", "space_group": "Amm2", "share_of_atoms": 0.727, "formation_energy_eV_per_atom": -0.962, "structure_is_by_analogy": true}, {"formula": "CeCuSi", "space_group": "P6_3/mmc", "share_of_atoms": 0.273, "formation_energy_eV_per_atom": -0.635, "structure_is_from": "the Materials Project"}], "energy_above_that_mixture_meV_per_atom": -2}, "structure": {"cell": {"a": 4.099, "b": 4.129, "c": 24.178}, "sites": [["Ce", "2a", 0, 0, 0], ["Ce", "4j", 0.5, 0, 0.1469], ["Ir", "4i", 0, 0, 0.2493], ["Cu", "4j", 0.5, 0, 0.4026], ["Si", "4i", 0, 0, 0.4503], ["Si", "4j", 0.5, 0, 0.3033]], "relaxed_in": "r²SCAN", "before_relaxation": {"source": "a calculated one from the Open Quantum Materials Database", "space_group": "Immm", "cell": {"a": 4.153, "b": 4.187, "c": 24.441}, "sites": [["Ce", "2a", 0, 0, 0], ["Ce", "4j", 0.5, 0, 0.1462], ["Ir", "4i", 0, 0, 0.2492], ["Cu", "4j", 0.5, 0, 0.4025], ["Si", "4i", 0, 0, 0.4504], ["Si", "4j", 0.5, 0, 0.3024]]}}, "notes_on_the_results": {"notes": ["The relaxed crystal is itself among the listed phases, one from OQMD."]}, "run_times": {"relaxation_and_ground_state": ["The learned potential PET-MAD, first guess at the structure, which DFT may not use (11 atoms): 11 s on 4 vCPUs (AMD EPYC).", "r²SCAN single point (11 atoms, 49 k-points, spin-polarised): 43 s on 4 vCPUs (AMD EPYC).", "r²SCAN single point, 14 runs (spin-polarised): from 55 s (11 atoms, 480 k-points) to 17 min (22 atoms, 200 k-points, light settings) on 16 vCPUs, summing to 52 min.", "r²SCAN relaxation (11 atoms, 200 k-points, spin-polarised, 8 steps): 3.9 min on 16 vCPUs (Intel Xeon).", "r²SCAN relaxation (22 atoms, 240 k-points, spin-polarised, 5 steps): 26 min on 32 vCPUs (AMD EPYC).", "r²SCAN single point (11 atoms, 240 k-points, light settings): 8 s on 4 vCPUs (AMD EPYC).", "r²SCAN single point, 7 runs (22 atoms, spin-polarised): from 23 s (200 k-points, light settings) to 3.2 min (128 k-points, light settings) on 16 vCPUs, summing to 9.6 min.", "r²SCAN relaxation, with its SCF unconverged (22 atoms, 240 k-points, spin-polarised): 4.7 min on 16 vCPUs (AMD EPYC).", "r²SCAN single point with band energies (22 atoms, 240 k-points, bands at 177 k-points, spin-polarised): 3.7 min on 16 vCPUs (AMD EPYC).", "r²SCAN single point with density of states (22 atoms, 64 k-points, 512-point k-mesh for the density of states, spin-polarised): 8.2 min on 16 vCPUs (Intel Xeon).", "r²SCAN+SOC single point with density of states (22 atoms, 64 k-points, 512-point k-mesh for the density of states): 4.9 min on 16 vCPUs (Intel Xeon).", "Together these used 37 vCPU-hours."]}}